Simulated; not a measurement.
{"formula": "ZnTe6O13", "space_group": "R-3", "property": "lattice thermal conductivity", "of": {"temperature_K": 300}, "method": {"name": "the phonons' Boltzmann equation with three-phonon, four-phonon and isotope scattering, and wave-like tunnelling between branches, on forces from r²SCAN", "program": "The DFT code, phono3py 4.13 and FourPhonon 1.3, with our own scripts for the force constants", "known_error": "In our test of r²SCAN near 300 K on 7 crystals with such strongly damped phonons, it was typically a factor of 1.4 from the measured value, and mostly too low."}, "notes": ["The conductivity is a mean over directions, for the perfect lattice as it is at 0 K, whether or not that survives to this temperature.", "The force constants were fitted to the forces in 48 randomly displaced supercells, with Born charges found by perturbation theory with r²SCAN.", "The strongest bonds set the cubic forces' share, which says little of a loosely held atom.", "The carriers' medians are weighted by the heat that each mode carries, and that of the free path needn't be the product of the other two. These medians follow whichever modes still carry the heat, so more scattering can raise them.", "Branches are counted from the lowest at each wavevector.", "The phonons' mesh has 225 wavevectors, and a listed mode's share of the heat is that of all its equivalent wavevectors together. The modes nearest Γ also stand for the longer waves that the mesh misses, so their shares, and those of the lowest frequencies, depend on the mesh. The four-phonon rates are sampled at random, so the lifetime and share of a mode that is scattered mostly that way can be far off.", "Tunnelling between branches is in the conductivity, and is left out of the shares of the heat and of the medians.", "An element's sites are numbered in the order in which the structure lists them.", "Wavevectors q are in the reciprocal axes of the conventional cell.", "The values leave out spin–orbit coupling.", "The remaining notes are on the crystal's structure and ground state.", "The gap in r²SCAN is typically 20 to 30% too narrow, by our tests."], "caution": "Some of these results are doubtful; see the notes after them.", "structure": {"cell": {"a": 10.197, "c": 19.157}, "sites": [["Zn", "6c", 0, 0, 0.2419], ["Te", "18f", 0.0624, 0.2329, 0.9088], ["Te", "18f", 0.0826, 0.2377, 0.4041], ["O", "6c", 0, 0, 0.4124], ["O", "18f", -0.0009, 0.7478, 0.4476], ["O", "18f", 0.0521, 0.1946, 0.813], ["O", "18f", 0.0548, 0.183, 0.0704], ["O", "18f", 0.0894, 0.8854, 0.3072]], "relaxed_in": "r²SCAN", "starting_structure": "a measured one from the Crystallography Open Database"}, "values": {"conductivity_W_per_m_K": 1.3, "conductivity_by_axis_W_per_m_K": {"a": 1.4, "b": 1.4, "c": 1.1}, "isotopically_pure_conductivity_W_per_m_K": 1.3, "conductivity_in_100_nm_grains_W_per_m_K": 1.1, "conductivity_by_axis_within_one_100_nm_grain_W_per_m_K": {"a": 1.2, "b": 1.2, "c": 0.91}, "frequency_below_which_heat_is_carried_in_100_nm_grains_cm-1": {"50%": 35, "90%": 251}, "percent_of_heat_by_the_lowest_three_branches_in_100_nm_grains": 68, "lattice_thermal_diffusivity_mm2_per_s": 0.56, "isochoric_heat_capacity_MJ_per_m3_K": 2.29, "heat_carriers": {"median_free_path_nm": 14, "median_speed_km_per_s": 2.3, "median_lifetime_ps": 6.6, "percent_of_heat_capacity_that_carries_half_the_heat": 0.43}, "frequency_below_which_heat_is_carried_cm-1": {"50%": 33, "90%": 184}, "percent_of_heat_by_frequency_cm-1": {"0 to 50": 74, "50 to 100": 11, "100 to 150": 3, "150 to 200": 2, "200 to 250": 1, "250 to 300": 2, "300 to 350": 2, "over 350": 4}, "percent_of_heat_by_branch": {"1": 21, "2": 32, "3": 21, "4": 2, "5": 1, "6": 1, "7 to 120": 21}, "modes_that_carry_the_most_heat": [{"branch": 2, "at": "q = (1/5, 0, 0)", "equivalent_wavevectors": 6, "frequency_cm-1": 20, "speed_km_per_s": 2.5, "lifetime_ps": 28, "percent_of_heat": 8.4}, {"branch": 3, "at": "q = (1/5, 0, 0)", "equivalent_wavevectors": 6, "frequency_cm-1": 30, "speed_km_per_s": 3.6, "lifetime_ps": 11, "percent_of_heat": 7.0}, {"branch": 2, "at": "q = (0, 1/5, 1/3)", "equivalent_wavevectors": 6, "frequency_cm-1": 25, "speed_km_per_s": 2.7, "lifetime_ps": 19, "percent_of_heat": 5.2}, {"branch": 2, "at": "q = (1/5, 0, 1/3)", "equivalent_wavevectors": 6, "frequency_cm-1": 24, "speed_km_per_s": 2.8, "lifetime_ps": 16, "percent_of_heat": 4.8}, {"branch": 1, "at": "q = (0, 1/5, 1/3)", "equivalent_wavevectors": 6, "frequency_cm-1": 22, "speed_km_per_s": 2.3, "lifetime_ps": 17, "percent_of_heat": 3.6}, {"branch": 3, "at": "q = (0, 0, 1/3)", "equivalent_wavevectors": 2, "frequency_cm-1": 24, "speed_km_per_s": 4.1, "lifetime_ps": 15, "percent_of_heat": 3.1}, {"branch": 1, "at": "q = (1/5, 0, 1/3)", "equivalent_wavevectors": 6, "frequency_cm-1": 20, "speed_km_per_s": 2.4, "lifetime_ps": 13, "percent_of_heat": 2.8}, {"branch": 3, "at": "q = (1/5, 0, 1/3)", "equivalent_wavevectors": 6, "frequency_cm-1": 33, "speed_km_per_s": 3.0, "lifetime_ps": 6.6, "percent_of_heat": 2.3}], "heat_capacity_weighted_anharmonic_linewidth_percent_of_frequency": 4.2, "cubic_forces_at_classical_thermal_displacements_percent_of_harmonic": 14, "four_phonon_percent_of_heat_carrying_phonons_scattering": 16, "tunnelling_percent_of_conductivity": 39}, "ground_state": {"method": "r²SCAN", "program": "dft", "energy_above_hull_meV_per_atom": 8, "magnetic_order": "none"}, "notes_on_the_results": {"notes": ["The conductivity would be 12% higher without four-phonon scattering, and unchanged in the relaxation-time approximation.", "Our own correction for the longest sound waves, which phono3py's mesh samples poorly, gives 11% of the conductivity.", "The grains' walls are taken to scatter every phonon. The conductivity in grains includes 0.51 W/(m K) of tunnelling, which was calculated again with the walls' scattering added to the modes' widths. The values by axis within one grain include tunnelling.", "Tunnelling isn't calculated again for the mean values without four-phonon scattering and with one isotope of each element, but is held at 0.51 W/(m K).", "By the fitted force constants, the lowest optical mode at Γ is 52 cm⁻¹, moving the atoms mostly perpendicular to c, with 86% of its kinetic energy on Te (48% on Te2 and 39% on Te1) and 13% on O; and the lowest mode of the waves that double the cell, at q = (0, 0, 3/2), is 35 cm⁻¹, moving the atoms mostly perpendicular to c, with 75% of its kinetic energy on Te (44% on Te1 and 31% on Te2) and 16% on O. Under 40 cm⁻¹ the fit can be off by tens of cm⁻¹, and can hide a weak instability. A mode can be low because its atoms are heavy, so these shares needn't show which atom is held most loosely.", "At 300 K its phonons are strongly damped. Heat then also shifts their frequencies, which is left out, and can change the value by a third or more.", "A separate calculation of its harmonic spectrum, by frozen waves, found no imaginary mode at its own wavevectors."]}, "run_times": {"this_property": ["Drawing of randomly displaced supercells: 3 s on 4 vCPUs (Intel Xeon).", "r²SCAN single point, 52 runs: from 12 s (160 atoms, 2 k-points) to 53 s (200 atoms, 4 k-points) on 16 vCPUs (AMD EPYC), summing to 21 min.", "r²SCAN DFPT permittivity and Born charges with their ground state (40 atoms, 3×3×3 k-mesh, further k-points of its own for the field's response): 30 s on 16 vCPUs (AMD EPYC).", "phono3py and FourPhonon, phonon Boltzmann transport with three-phonon scattering and randomly sampled four-phonon processes, after a fit of force constants to given forces (40 atoms, 225 three-phonon q-points): 9.7 min on 16 vCPUs (AMD EPYC).", "Together these used 8.2 vCPU-hours."]}}